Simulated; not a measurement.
{"fragment": "SiH3I", "formula": "SiH3I", "face": "Mo(110)", "about": "Part of a network of reactions for the thermal atomic layer deposition of Mo on itself. The slab was cut from the crystal at rev-vdW-DF2's lattice (a = 3.149 Å), and is 6.7 Å thick, with its lowest 50% of atoms held. In rev-vdW-DF2's tests of this slab with Cl, CO and an adatom, a finer k-mesh than the energies' moved an energy of adsorption by up to 0.03 eV (1.5%), a wider cell (where the site was the same) by 0.02 eV (0.8%), and more held layers by 0.02 eV (0.9%), where the percentages are of those energies' mean size. ", "method": "Plane-wave PAW DFT. rev-vdW-DF2 made the structures and vibrations, from starts that learned potentials proposed, and r²SCAN+rVV10, optB88-vdW and RPBE are single points on those structures. optB88-vdW is close kin to rev-vdW-DF2, so their agreement shows little, and RPBE has no dispersion, so it binds large fragments too weakly. A star marks what is adsorbed. Each fragment is alone in its cell on a clean face, where a film that grows is crowded and rough. Energies are electronic, with no zero-point energy unless they say so. The slab is Mo64, with its lowest 32 atoms held, in a cell of 1.12 nm² by 25 Å, with a dipole correction. Its k-mesh is 2×2 shifted for structures and 3×3 for energies, which are extrapolated from a Gaussian smearing of 0.2 eV. Each energy had a search for lower electronic states. rev-vdW-DF2's also tested for a magnet, and the other methods have spin only where it found one. Free molecules and solids were relaxed in rev-vdW-DF2 too, in cells and meshes of their own, and each method has one cutoff for them and the slab. Atoms count as bonded within 1.22 times the sum of their covalent radii plus 0.1 Å, and hollows of different stacking aren't told apart. Wavenumbers are with the slab held still, so by the reduced mass the stretch of a bond to one of its atoms is too low, by up to about half where that atom is much the lighter.", "search": "The learned potential PET-MAD relaxed 40 starts, which were made by bringing the free molecule down onto the face, so a form that lies behind a barrier isn't among them. Another learned potential relaxed 96 more starts. DFT relaxed 3 of the proposed structures.", "known_errors": ["Against 9 binding energies of H, O and small molecules on Ru, Rh and Ir, derived from measurements, the mean absolute error was 0.33 eV (29% of the mean size) in rev-vdW-DF2, 0.49 (43%) in r²SCAN+rVV10, 0.33 (29%) in optB88-vdW and 0.29 (25%) in RPBE. In rev-vdW-DF2, all of them were too strong. RPBE's error is mostly that of NH₃ and two alkanes, which it binds too weakly or not at all. In rev-vdW-DF2, 7 differences between them of over 0.2 eV (0.61 on average) were 25% off, and 100% had the right sign. So rev-vdW-DF2 missed our pass mark (0.2 eV and 25%, with differences under 50% off and 85% right in sign). Trends between faces are barely tested. No measured case had a halogen, a precursor or a large ligand, or was on Mo or a compound.", "A random 75 early fragments were searched again, about three times as hard and from another seed. In rev-vdW-DF2 that found a state over 0.1 eV lower (3% of a mean formation energy) in 6 of them, by at most 0.8 eV. The larger ones among them had had about 50 to 65 starts on PET-MAD, where later ones have 112."], "first_starts_that_became_something_else_on_PET-MAD": {"SiH* + 2 H* + I*": 22, "SiH2* + H* + I*": 9, "SiI* + 3 H*": 4, "SiH3* + I*": 3, "others": 2}, "outcome": "No minimum was found in which it stays whole. In rev-vdW-DF2 the lowest of its starts relaxed to SiH* + 2 H* + I*.", "run_times": ["a search for a fragment's poses with the learned potential PET-MAD (69 atoms): 111 s on 16 vCPUs (AMD EPYC).", "relaxations with a learned potential, and not DFT (69 atoms): 17 s on one shared H100.", "rev-vdW-DF2 relaxation of a slab, 4 runs (64 to 69 atoms): 29 to 343 s each on 16 vCPUs (AMD EPYC, Intel Xeon).", "rev-vdW-DF2 single point on a slab, with a search for lower electronic states, 2 runs (64 atoms): 20 to 281 s each on 16 vCPUs (AMD EPYC).", "r²SCAN+rVV10 single point on a slab, with a search for lower electronic states (64 atoms): 166 s on 16 vCPUs (AMD EPYC).", "optB88-vdW single point on a slab, with a search for lower electronic states (64 atoms): 41 s on 16 vCPUs (AMD EPYC).", "RPBE single point on a slab, with a search for lower electronic states (64 atoms): 45 s on 16 vCPUs (AMD EPYC)."]}